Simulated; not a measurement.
{"formula": "Sr2Ag17", "space_group": "R-3m", "property": "Bader charges", "method": {"name": "r²SCAN, with Bader's analysis of the density", "program": "our DFT code", "known_error": "In our tests on over 100 crystals, our DFT code's and VASP's mean charges of an element differed by 0.01 e in the median, and by about 0.3 e at most, in perchlorates, where our DFT code's match a calculation with all the electrons."}, "notes": ["Sites are numbered by element in the order of the structure's list, and are given only where an element's atoms differ by 0.05 e or more.", "A Bader charge is not an oxidation state: in a salt it's usually smaller, and in an alloy it also counts how the atoms share the space.", "Our own script averages the atoms' charges, and gives any maximum of the density on a bond between two like atoms of a non-metal or metalloid to those atoms.", "Electrons between the atoms, as in an electride, count as an atom's unless the density has a maximum there."], "structure": {"cell": {"a": 9.654, "c": 14.141}, "sites": [["Sr", "6c", 0, 0, 0.3404], ["Ag", "6c", 0, 0, 0.0982], ["Ag", "9d", 0.5, 0, 0.5], ["Ag", "18f", 0.2977, 0, 0], ["Ag", "18h", 0.1668, 0.8332, 0.4866]], "relaxed_in": "r²SCAN", "starting_structure": "a calculated one from the Alexandria database"}, "values": {"mean_charges_e": {"Sr": 1.44, "Ag": -0.17}, "charges_of_unlike_sites_e": {"Ag1": -0.07, "Ag2": -0.12, "Ag3": -0.18, "Ag4": -0.22}, "mean_basin_volumes_Å3": {"Sr": 19.9, "Ag": 20.0}}, "ground_state": {"method": "r²SCAN", "program": "our DFT code", "energy_above_hull_meV_per_atom": 6, "magnetic_order": "none"}, "run_times": {"this_property": ["Our DFT code, r²SCAN single point with Bader charges (19 atoms, 256 k-points): 10 s on 16 vCPUs (AMD EPYC)."]}}